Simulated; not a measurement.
{"formula": "Hf4Zr2In3N3", "space_group": "C2/c", "property": "plasma frequency and Fermi velocity", "method": {"name": "r²SCAN", "program": "The DFT code and BoltzTraP2 26.3.1", "known_error": "In our tests on 28 metals, its plasma frequencies missed the measured ones by 13% in the median and were mostly too high, most of all in the magnets Fe and FeSn, at 1.7 and 2.6 times the measured."}, "notes": ["BoltzTraP2 interpolated the bands from 8382 irreducible k-points. The sums over the Fermi surface are at 300 K, without spin–orbit coupling. The plasma frequency is Drude's, unscreened. All electrons are taken to have one mean free path λ, which isn't calculated. Correlations that make electrons heavier are left out."], "structure": {"cell": {"a": 9.76, "b": 5.634, "c": 15.176, "beta": 102.39}, "sites": [["Hf", "8f", 0.1111, 0.0856, 0.0834], ["Hf", "8f", 0.2233, 0.082, 0.4166], ["Zr", "8f", 0.0535, 0.4177, 0.9139], ["In", "4e", 0, 0.9231, 0.25], ["In", "8f", 0.1702, 0.4134, 0.2507], ["N", "4c", 0.25, 0.25, 0], ["N", "8f", 0.0855, 0.2438, 0.5]], "relaxed_in": "r²SCAN", "starting_structure": "a calculated one from the Open Quantum Materials Database"}, "values": {"plasma_frequency_eV": 3.5, "rms_fermi_velocity_1e5_m_per_s": 4.68, "resistivity_times_mean_free_path_1e-16_ohm_m2": 19.8, "lowest_plasma_frequency_eV": 3.37, "highest_plasma_frequency_eV": 3.57, "resistivity_times_mean_free_path_along_best_axis_1e-16_ohm_m2": 18.8, "resistivity_times_mean_free_path_along_worst_axis_1e-16_ohm_m2": 20.4}, "ground_state": {"method": "r²SCAN", "program": "dft", "energy_above_hull_meV_per_atom": 0, "magnetic_order": "none"}, "notes_on_the_results": {"notes": ["The plasma frequency is 3.57 eV along b, 3.56 at 3° from a and 3.37 at 3° from the normal to the ab plane, with a root mean square of 3.50. On their own k-mesh, these sums have 0.36 states per eV and atom at the Fermi level.", "The resistivity times λ is 18.8 × 10⁻¹⁶ Ω m² at 3° from the normal to the ab plane, 20.2 along b and 20.4 at 3° from a, with a harmonic mean of 19.8."]}, "run_times": {"this_property": ["r²SCAN single point with band energies, 19 runs (24 atoms, 120 k-points): from 51 s (bands at 57 k-points) to 6.8 min (bands at 971 k-points) on 16 vCPUs, summing to 65 min.", "BoltzTraP2, band interpolation and Boltzmann transport, 5 runs (24 atoms, 9 bands): from 4 s (57 irreducible k-points) to 40 s (2,913 irreducible k-points) on 4 vCPUs (AMD EPYC), summing to 61 s.", "BoltzTraP2, band interpolation and Boltzmann transport (24 atoms, 9 bands, 8,382 irreducible k-points): 3.0 min on 32 vCPUs (AMD EPYC).", "Together these used 19 vCPU-hours."]}}